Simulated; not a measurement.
{"property": "hyperfine couplings of a paramagnetic defect, as ESR and ENDOR would see them", "host": "α-Al₂O₃", "formula": "Al2O3", "defect": "Ag on a site of Al", "symbol": "Ag_Al", "charge": -1, "spin_S": "1/2", "method": "Every coupling is calculated by DFT, and not measured, in the plane-wave PAW program VASP 6.6.1 (a patched build), with the tensors as in Szász, Hornos, Marsman and Gali (Phys. Rev. B 88, 075202). Each is under its method's name: the screened hybrid HSE06; DD-PBE0, an unscreened hybrid with a share of 1/ε∞ = 0.322 of exact exchange (with ε∞ from r²SCAN in our DFT code); the meta-GGA r²SCAN; or the GGA PBEsol. With less exact exchange a trapped carrier tends to spread further. The cell has 190 sites, on r²SCAN's lattice from our DFT code, with the Γ point alone, a cutoff of 400 eV and the PAW files Ag_sv_GW, Al_GW and O. The starting structure and the spin came from an earlier search over sites, shapes and spins, in r²SCAN and HSE06 in our DFT code. That state was first relaxed more tightly in HSE06 in that program. HSE06 relaxed it at that spin, aiming at forces under 0.05 eV/Å. Each method was then made self-consistent at that one structure and spin, from HSE06's orbitals. The contact term includes VASP's perturbative term for the core's polarisation at Ag and O, which VASP finds with a GGA's potential in every method. It leaves out the frozen core's polarisation at Al. The calculation is scalar-relativistic, with no spin–orbit coupling, and so has no g shift and no orbital term. It has no vibrations either. Nuclear spins, moments and abundances are from EasySpin's table, after Stone (IAEA INDC(NDS)-0658 and 0650).", "lab_check": "For transition-metal guests' own nuclei, the method missed its check against 28 measured couplings: HSE06's median error in a coupling's size was 39%, with 8 within 30%. DD-PBE0's was 39%, r²SCAN's 51% and PBEsol's 48%. Even the 16 d³ and d⁵ ions of V to Fe, which have little orbital moment, were all too small in size in HSE06, by 30 to 57%. The 5 d⁷ and d⁸ ions of Co, Ni and Cu, whose orbital term is left out, were all too large, by 15 to 216%. For nuclei other than transition-metal guests' own, the method passed its check against 73 measured couplings of 45 centres: HSE06's median error in a coupling's size was 7%, with 65 within 30%. DD-PBE0's was 7%, r²SCAN's 10% and PBEsol's 19%. HSE06's median error in 16 measured quadrupole couplings' sizes was 8%, and 58 of 71 centres had the point group of their source's model. Signs weren't checked, and many of the measured values were read from abstracts or from others' tables. Another 8 measured centres have no finished calculation.", "known_error": "In tests in HSE06 on a few centres, the largest coupling of the atom with the most spin changed by up to 7% in a cell twice as large (5 centres, in SiC, AlN, Si₃N₄ and HfO₂), by up to 3% with a higher cutoff and finer grids (9 centres), and by under 1% when relaxed further (10). In the first two of those tests, weaker couplings changed by up to 11% and 6%. All of those were at the Γ point. For five more centres in smaller cells of InGaZnO₄, In₂O₃ and ZnO, three of them at a mean-value point, the higher cutoff and finer grids changed none by over 4%. In narrower gaps the spin reaches further, and the errors are larger: for Se⁺ in Si, in PBEsol, 512 sites on a mesh changed the nearest Si's coupling by about 20%, and a weaker one by over a factor of two. Each PAW file was tested on a few small radicals or free ions, against all-electron X2C in PySCF in the same functional, with the coupling's operator by our own code. Each isotope below has VASP's error in a for the worst test with s-like spin, and for the worst with pure p or d spin, whose a comes from polarisation alone, where there was such a test. Those errors are percentages of the all-electron HSE06 value, and a positive one lies on the side away from zero. With p or d spin, much of r²SCAN's and PBEsol's difference from HSE06 in a is this error in the core's treatment, so b and the atoms' spins compare the functionals more fairly. The field gradients weren't tested in that way. Quadrupole couplings of B, Zn, Ga, Ge and In may be somewhat off. Searching 47 defects again, with three times the random moves, found a state that was over 0.1 eV lower at 5 of their 154 stable charges (3%), all in oxides.", "definitions": "Couplings are for H = S·A·I, with the state's whole spin S, and include the sign of the isotope's magnetic moment. The isotropic part a is the contact term. The axial part b is half of the dipolar principal value of largest size, so an axial tensor has a + 2b along its axis and a − b across it. At g = 2, 28.0 MHz splits a line by 1 mT. Vzz is the electric field gradient's principal value of largest size, and η is |Vxx − Vyy|/|Vzz|. In the methods other than HSE06, b and Vzz are from the principal values whose axes lie nearest to HSE06's. An atom's spin is the net spin, in electrons, of all the space that is nearer to it than to any other atom, so a vacancy's is shared among its neighbours. The parts by angular momentum are those within its PAW sphere, which misses much of a diffuse orbital and can take in some of a neighbour's. Places are in Å from the defect's middle. They and the axes are in the Cartesian frame of the primitive cell below. A small v is a vacancy.", "notes": ["Spin lies in the d shell of Ag. Except in high-spin d⁵ and octahedral d³, the missing orbital term can change its couplings by up to a factor of three, or even their sign.", "The quadrupole coupling of Al may be somewhat too small, through its PAW file.", "The energy changes little in HSE06 as the spin is shared otherwise among its atoms, so a real centre may share it otherwise, or show an average."], "structure_in_HSE06": {"in_words": "One Ag lies on a 6-fold site of Al, with 6 O at 2.03 to 2.33 Å.", "atoms_as_element_x_y_z_spin": ["Ag 0.00 0.00 0.00 0.54", "O 1.89 -0.11 0.74 0.12", "O -0.83 1.72 0.73 0.11", "O -1.12 -1.65 0.74 0.00", "O -1.54 -0.03 -1.58 0.11", "O 0.81 -1.30 -1.59 0.10", "O 0.75 1.42 -1.69 0.00"]}, "spin_on_all_atoms_by_element": {"HSE06": {"Ag": 0.54, "Al": 0.0, "O": 0.46}, "DD-PBE0": {"Ag": 0.57, "Al": -0.01, "O": 0.44}, "r²SCAN": {"Ag": 0.49, "Al": 0.0, "O": 0.51}, "PBEsol": {"Ag": 0.46, "Al": 0.0, "O": 0.54}}, "isotopes": {"¹⁰⁷Ag": {"I": "1/2", "γ/2π_MHz/T": -1.731, "natural_abundance_percent": 51.839, "tests_on_radicals": {"with pure d spin": {"all_electron_a_in_HSE06_MHz": 108, "VASP's_error_percent": {"HSE06": 2}}, "with s-like spin": {"all_electron_a_in_HSE06_MHz": -1759, "VASP's_error_percent": {"HSE06": 1, "r²SCAN": 1, "PBEsol": 0}}, "VASP's_error_in_b_in_HSE06_percent": 1}}, "¹⁷O": {"I": "5/2", "γ/2π_MHz/T": -5.774, "Q_barn": -0.0256, "natural_abundance_percent": 0.038, "tests_on_radicals": {"with s-like spin": {"all_electron_a_in_HSE06_MHz": -275, "VASP's_error_percent": {"HSE06": 3, "r²SCAN": 15, "PBEsol": 6}}, "with pure p spin": {"all_electron_a_in_HSE06_MHz": -58.8, "VASP's_error_percent": {"HSE06": 5, "r²SCAN": 69, "PBEsol": 19}}, "VASP's_error_in_b_in_HSE06_percent": 2}}, "²⁷Al": {"I": "5/2", "γ/2π_MHz/T": 11.103, "Q_barn": 0.1466, "natural_abundance_percent": 100.0, "tests_on_radicals": {"with s-like spin": {"all_electron_a_in_HSE06_MHz": 640, "VASP's_error_percent": {"HSE06": -1, "r²SCAN": -5, "PBEsol": 0}}, "with pure p spin": {"all_electron_a_in_HSE06_MHz": -118, "VASP's_error_percent": {"HSE06": 4, "r²SCAN": 11, "PBEsol": -4}}, "VASP's_error_in_b_in_HSE06_percent": 0}}}, "about_the_shells": "No symmetry was imposed on the runs. The approximate point group has those of the crystal's operations that keep the nearby atoms within 0.07 Å (0.2 Å in a flexible network, if its bonds match), and the main spins and their couplings within 15%, in HSE06 or on a mesh if one was run. Spins and tensors are averaged over it, since the supercell and its k-point often have less symmetry than the defect. Where they split like nuclei by more than that, the group found is too low. A shell is the nuclei of one element that lie about as far from the defect's middle and whose principal values match within about 5% of the largest, by symmetry or by chance. Its values are their mean, and its place, neighbours and axis are those of one of them. Only the defect's own atoms, those with the most spin and the most strongly coupled are given, and none that lies nearly as close to the defect's image in the next cell. The values are for one frozen structure, whose spin can be gathered on fewer atoms than ESR finds. A real centre that hops or tunnels between like distortions shows their average, and one on another of the host's sites may differ.", "approximate_point_group": "C1", "shells": [{"nucleus": "¹⁰⁷Ag", "count": 1, "role": "the defect's own and the one with the most spin in HSE06", "place_Å": "0.00 0.00 0.00", "neighbours": "6 O at 2.03 to 2.33 Å", "spin_on_each_atom": {"HSE06": 0.541, "DD-PBE0": 0.568, "r²SCAN": 0.495, "PBEsol": 0.462}, "spin_in_its_sphere_in_HSE06": {"s": -0.004, "p": -0.002, "d": 0.552}, "isotropic_a_MHz": {"HSE06": 102, "DD-PBE0": 115, "r²SCAN": 91.3, "PBEsol": 52.0}, "core's_part_of_a_in_HSE06_MHz": 21.6, "axial_b_MHz": {"HSE06": 36.7, "DD-PBE0": 38.2, "r²SCAN": 32.9, "PBEsol": 31.9}, "principal_values_in_HSE06_MHz": [175, 73.3, 57.2], "axis_of_b_in_HSE06": "-0.42 -0.63 0.65"}, {"nucleus": "¹⁷O", "count": 1, "place_Å": "1.89 -0.11 0.74", "from_the_nearest_atom_with_the_most_spin_Å": 2.03, "neighbours": "3 Al at 1.80 to 1.93 Å and 1 Ag at 2.03 Å", "spin_on_each_atom": {"HSE06": 0.124, "DD-PBE0": 0.119, "r²SCAN": 0.132, "PBEsol": 0.131}, "spin_in_its_sphere_in_HSE06": {"s": 0.006, "p": 0.109}, "isotropic_a_MHz": {"HSE06": -47.1, "DD-PBE0": -50.1, "r²SCAN": -50.2, "PBEsol": -36.5}, "core's_part_of_a_in_HSE06_MHz": 18.0, "axial_b_MHz": {"HSE06": -22.5, "DD-PBE0": -22.0, "r²SCAN": -23.6, "PBEsol": -22.3}, "principal_values_in_HSE06_MHz": [-92.1, -24.7, -24.6], "axis_of_b_in_HSE06": "0.98 -0.12 0.16", "quadrupole_coupling_eQVzz/h_MHz": {"HSE06": 2.41, "DD-PBE0": 2.38, "r²SCAN": 2.33, "PBEsol": 2.37}, "η_in_HSE06": 0.65}, {"nucleus": "¹⁷O", "count": 1, "place_Å": "-1.54 -0.03 -1.58", "from_the_nearest_atom_with_the_most_spin_Å": 2.2, "neighbours": "3 Al at 1.82 to 1.96 Å and 1 Ag at 2.20 Å", "spin_on_each_atom": {"HSE06": 0.108, "DD-PBE0": 0.103, "r²SCAN": 0.117, "PBEsol": 0.122}, "spin_in_its_sphere_in_HSE06": {"s": 0.006, "p": 0.095}, "isotropic_a_MHz": {"HSE06": -46.4, "DD-PBE0": -48.3, "r²SCAN": -50.3, "PBEsol": -40.5}, "core's_part_of_a_in_HSE06_MHz": 15.5, "axial_b_MHz": {"HSE06": -19.2, "DD-PBE0": -18.6, "r²SCAN": -20.4, "PBEsol": -20.3}, "principal_values_in_HSE06_MHz": [-84.9, -27.3, -27.1], "axis_of_b_in_HSE06": "0.59 0.16 0.79", "quadrupole_coupling_eQVzz/h_MHz": {"HSE06": 2.19, "DD-PBE0": 2.2, "r²SCAN": 2.05, "PBEsol": 2.08}, "η_in_HSE06": 0.68}, {"nucleus": "¹⁷O", "count": 1, "place_Å": "-0.83 1.72 0.73", "from_the_nearest_atom_with_the_most_spin_Å": 2.04, "neighbours": "3 Al at 1.81 to 1.93 Å and 1 Ag at 2.04 Å", "spin_on_each_atom": {"HSE06": 0.111, "DD-PBE0": 0.106, "r²SCAN": 0.118, "PBEsol": 0.118}, "spin_in_its_sphere_in_HSE06": {"s": 0.006, "p": 0.098}, "isotropic_a_MHz": {"HSE06": -41.5, "DD-PBE0": -44.2, "r²SCAN": -43.7, "PBEsol": -31.5}, "core's_part_of_a_in_HSE06_MHz": 16.2, "axial_b_MHz": {"HSE06": -20.2, "DD-PBE0": -19.7, "r²SCAN": -21.2, "PBEsol": -20.2}, "principal_values_in_HSE06_MHz": [-81.9, -21.4, -21.2], "axis_of_b_in_HSE06": "-0.48 0.87 0.15", "quadrupole_coupling_eQVzz/h_MHz": {"HSE06": 2.21, "DD-PBE0": 2.19, "r²SCAN": 2.12, "PBEsol": 2.16}, "η_in_HSE06": 0.7}, {"nucleus": "¹⁷O", "count": 1, "place_Å": "0.81 -1.30 -1.59", "from_the_nearest_atom_with_the_most_spin_Å": 2.21, "neighbours": "3 Al at 1.82 to 1.95 Å and 1 Ag at 2.21 Å", "spin_on_each_atom": {"HSE06": 0.097, "DD-PBE0": 0.093, "r²SCAN": 0.104, "PBEsol": 0.11}, "spin_in_its_sphere_in_HSE06": {"s": 0.005, "p": 0.086}, "isotropic_a_MHz": {"HSE06": -40.5, "DD-PBE0": -42.3, "r²SCAN": -42.7, "PBEsol": -33.9}, "core's_part_of_a_in_HSE06_MHz": 14.1, "axial_b_MHz": {"HSE06": -17.5, "DD-PBE0": -17.0, "r²SCAN": -18.3, "PBEsol": -18.3}, "principal_values_in_HSE06_MHz": [-75.5, -23.0, -22.9], "axis_of_b_in_HSE06": "-0.42 0.42 0.80", "quadrupole_coupling_eQVzz/h_MHz": {"HSE06": 2.03, "DD-PBE0": 2.05, "r²SCAN": 1.86, "PBEsol": 1.86}, "η_in_HSE06": 0.76}, {"nucleus": "¹⁷O", "count": 1, "place_Å": "3.89 -1.40 0.67", "from_the_nearest_atom_with_the_most_spin_Å": 4.19, "neighbours": "4 Al at 1.82 to 2.00 Å", "spin_on_each_atom": {"HSE06": 0.008, "DD-PBE0": 0.007, "r²SCAN": 0.011, "PBEsol": 0.012}, "spin_in_its_sphere_in_HSE06": {"s": 0.001, "p": 0.007}, "isotropic_a_MHz": {"HSE06": -4.67, "DD-PBE0": -4.47, "r²SCAN": -5.86, "PBEsol": -5.37}, "core's_part_of_a_in_HSE06_MHz": 1.13, "axial_b_MHz": {"HSE06": -1.55, "DD-PBE0": -1.4, "r²SCAN": -1.96, "PBEsol": -2.09}, "principal_values_in_HSE06_MHz": [-7.78, -3.17, -3.07], "axis_of_b_in_HSE06": "0.80 -0.57 -0.16", "quadrupole_coupling_eQVzz/h_MHz": {"HSE06": 2.21, "DD-PBE0": 2.22, "r²SCAN": 2.09, "PBEsol": 2.06}, "η_in_HSE06": 0.86}, {"nucleus": "²⁷Al", "count": 1, "place_Å": "2.39 -1.36 -0.65", "from_the_nearest_atom_with_the_most_spin_Å": 2.83, "neighbours": "6 O at 1.84 to 2.00 Å", "spin_on_each_atom": {"HSE06": -0.003, "DD-PBE0": -0.003, "r²SCAN": -0.003, "PBEsol": -0.002}, "spin_in_its_sphere_in_HSE06": {"s": -0.001, "p": -0.001, "d": -0.001}, "isotropic_a_MHz": {"HSE06": -6.16, "DD-PBE0": -6.18, "r²SCAN": -6.86, "PBEsol": -6.29}, "axial_b_MHz": {"HSE06": 0.51, "DD-PBE0": 0.52, "r²SCAN": 0.48, "PBEsol": 0.46}, "principal_values_in_HSE06_MHz": [-6.97, -6.35, -5.15], "axis_of_b_in_HSE06": "0.82 -0.50 -0.27", "quadrupole_coupling_eQVzz/h_MHz": {"HSE06": 1.75, "DD-PBE0": 1.79, "r²SCAN": 1.66, "PBEsol": 1.63}, "η_in_HSE06": 0.74}, {"nucleus": "¹⁷O", "count": 1, "place_Å": "-0.72 4.10 0.67", "from_the_nearest_atom_with_the_most_spin_Å": 4.21, "neighbours": "4 Al at 1.82 to 2.04 Å", "spin_on_each_atom": {"HSE06": 0.006, "DD-PBE0": 0.005, "r²SCAN": 0.009, "PBEsol": 0.01}, "spin_in_its_sphere_in_HSE06": {"p": 0.005}, "isotropic_a_MHz": {"HSE06": -3.51, "DD-PBE0": -3.3, "r²SCAN": -4.47, "PBEsol": -4.17}, "core's_part_of_a_in_HSE06_MHz": 0.86, "axial_b_MHz": {"HSE06": -1.21, "DD-PBE0": -1.08, "r²SCAN": -1.56, "PBEsol": -1.69}, "principal_values_in_HSE06_MHz": [-5.93, -2.32, -2.26], "axis_of_b_in_HSE06": "0.10 0.98 -0.15", "quadrupole_coupling_eQVzz/h_MHz": {"HSE06": 2.14, "DD-PBE0": 2.15, "r²SCAN": 2.03, "PBEsol": 1.99}, "η_in_HSE06": 0.94}], "agreement_between_methods": {"about": "Each is against HSE06. The overlap is 1 − Σ|s − s′|/Σ(|s| + |s′|) over all atoms, and is 1 where their spins are the same. The counts and the mean are over the shells above that have a principal value of 5 MHz or more in HSE06, and the mean is of the changes' sizes, in the principal value whose axis lies nearest to that of HSE06's largest.", "DD-PBE0": {"overlap_of_the_atoms'_spins": 0.97, "shells_with_the_same_sign_of_a": "8 of 8", "same_strongest_shell": true, "mean_change_in_the_largest_principal_value_percent": 4}, "r²SCAN": {"overlap_of_the_atoms'_spins": 0.96, "shells_with_the_same_sign_of_a": "8 of 8", "same_strongest_shell": true, "mean_change_in_the_largest_principal_value_percent": 12}, "PBEsol": {"overlap_of_the_atoms'_spins": 0.92, "shells_with_the_same_sign_of_a": "8 of 8", "same_strongest_shell": true, "mean_change_in_the_largest_principal_value_percent": 15}}, "host_crystal": {"space_group": "R-3c", "primitive_cell_Å": ["-4.7596 0.0000 0.0000", "2.3798 -4.1219 0.0000", "-2.3798 1.3740 4.3321"], "supercell_matrix": [[-2, -3, -1], [0, 2, -1], [3, 0, -1]], "nearest_image_Å": 12.7}, "run_times": ["a rough start in PBEsol or PBEsol+U, an HSE06 relaxation, and the couplings in HSE06 and then in the three other methods, in VASP (190 atoms): 5,841 s on 16 vCPUs (AMD EPYC)."]}